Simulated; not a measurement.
{"formula": "Na4ScPa3Se8", "space_group": "R-3m", "property": "Bader charges", "method": {"name": "r²SCAN+rVV10, with Bader's analysis of the density", "program": "our DFT code", "known_error": "In our tests on over 100 crystals, our DFT code's and VASP's mean charges of an element differed by 0.01 e in the median, and by about 0.3 e at most, in perchlorates, where our DFT code's match a calculation with all the electrons."}, "notes": ["A Bader charge is not an oxidation state: in a salt it's usually smaller, and in an alloy it also counts how the atoms share the space.", "Our own script averages the atoms' charges, and gives any maximum of the density on a bond between two like atoms of a non-metal or metalloid to those atoms.", "The values leave out spin–orbit coupling.", "The remaining notes are on the crystal's structure and ground state.", "Few compounds of Pa have been made, so a missing competing phase is likelier than usual.", "A partly filled 5f shell has several states in r²SCAN, and a calculation can end in one that is up to 0.1 eV per atom above the lowest, with another gap and another ranking of the magnetic orders.", "r²SCAN puts the filled 5f levels of protactinium too high and the empty ones too low, so the real gap may be much wider than r²SCAN's.", "r²SCAN+rVV10 can choose the wrong magnetic order, or give one to a crystal that really has none."], "caution": "The crystal's structure or ground state is in some doubt; see the notes after the results.", "values": {"mean_charges_e": {"Na": 0.86, "Sc": 1.74, "Pa": 1.85, "Se": -1.34}, "mean_basin_volumes_Å3": {"Na": 9.3, "Sc": 11.5, "Pa": 22.4, "Se": 35.2}}, "structure": {"cell": {"a": 8.069, "c": 21.166}, "sites": [["Na", "3a", 0, 0, 0], ["Na", "9e", 0.5, 0, 0], ["Sc", "3b", 0, 0, 0.5], ["Pa", "9d", 0.5, 0, 0.5], ["Se", "6c", 0, 0, 0.2495], ["Se", "18h", 0.1592, 0.8408, 0.5781]], "relaxed_in": "r²SCAN+rVV10", "starting_structure": "a calculated one from the Alexandria database"}, "ground_state": {"method": "r²SCAN+rVV10", "program": "our DFT code", "energy_above_hull_meV_per_atom": 28, "magnetic_order": "antiferromagnetic"}, "notes_on_the_results": {"notes": ["The remaining notes are on the crystal's structure and ground state.", "The ground state's moments on protactinium are the spins alone, without the orbital moments that spin–orbit coupling brings. The real moments on protactinium, and their order, may be quite different, or they may vanish.", "The ground state's band edges weren't searched for again with spin–orbit coupling, so its gap with that may be too wide."]}, "run_times": {"this_property": ["Our DFT code, r²SCAN+rVV10 single point with Bader charges (32 atoms, 392 k-points, spin-polarised): 9.4 min on 16 vCPUs (Intel Xeon)."]}}